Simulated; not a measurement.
{"formula": "ZrSe2S", "space_group": "P2_1/m", "property": "band gap under pressure", "method": {"name": "r²SCAN+rVV10, from cells of slightly less and more volume with the shape and atoms relaxed, at 0 K", "program": "dft", "known_error": "In our tests of r²SCAN on nine mostly stiff crystals without moments, the gap's dE/d ln V was on average 1.0 eV from the measured one and its dE/dP 7 meV per GPa, though a soft crystal's error per GPa can be many times that."}, "notes": ["Its molecules, chains or layers are only weakly bound to one another, so the modulus, and any slope per GPa, is rough."], "caution": "The crystal's structure or ground state is in some doubt; see the notes after the results.", "values": {"gap_slope_with_pressure_meV_per_GPa": -111, "gap_slope_with_log_volume_eV": 3.99, "least_direct_gap_slope_with_log_volume_eV": 1.52, "hydrostatic_bulk_modulus_GPa": 36.1}, "structure": {"cell": {"a": 5.348, "b": 3.731, "c": 9.308, "beta": 97.83}, "sites": [["Zr", "2e", 0.2093, 0.25, 0.3384], ["Se", "2e", 0.6317, 0.25, 0.8476], ["Se", "2e", 0.7345, 0.25, 0.4441], ["S", "2e", 0.0372, 0.25, 0.8178]], "relaxed_in": "r²SCAN+rVV10", "starting_structure": "a calculated one from the Open Quantum Materials Database"}, "ground_state": {"method": "r²SCAN+rVV10", "program": "dft", "energy_above_hull_meV_per_atom": 40, "band_gap_eV": 0.79, "magnetic_order": "none"}, "notes_on_the_results": {"notes": ["With 2% less and more volume (steps of 0.02 in ln V), and the shape and atoms relaxed, the pressure changes by +0.80 and −0.64 GPa, which is a bulk modulus of 36.1 GPa. Each 1% of volume changes a by 0.25%, b by 0.14% and c by 0.61%, and the angles too.", "The r²SCAN+rVV10 gap changes by −81 meV when squeezed and by +79 meV when stretched, so dE/d ln V is 3.99 eV and dE/dP is −110.7 meV per GPa.", "The least direct gap changes by −32 meV when squeezed and by +29 meV when stretched, so its dE/d ln V is 1.52 eV and its dE/dP is −42.2 meV per GPa.", "The remaining notes are on the crystal's structure and ground state.", "The crystal lies 40 meV per atom above another structure of this formula, one from OQMD in space group P2_1/m too but with its atoms arranged differently.", "At its size, the gap in r²SCAN+rVV10 is typically 20 to 40% too narrow, by our tests, and can be under half the real one."]}, "run_times": {"this_property": ["r²SCAN+rVV10 relaxation in a fixed cell, 9 runs (8 atoms, 210 k-points): from 7 s (1 step) to 23 s (5 steps) on 16 vCPUs (AMD EPYC), summing to 1.9 min.", "r²SCAN+rVV10 single point with band energies, 3 runs (8 atoms, bands at 74 k-points): from 7 s (140 k-points) to 9 s (126 k-points) on 16 vCPUs (AMD EPYC), summing to 23 s.", "Together these used 37 vCPU-minutes."]}}